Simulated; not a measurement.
{"formula": "NiRh6Ga", "space_group": "C2/m", "property": "relaxed structure and formation energy", "method": {"name": "r²SCAN", "program": "dft", "known_error": "On magnetic metals in our tests, it missed measured formation enthalpies by 0.08 eV per atom and volumes by 2% on average. Its competing phases and elements may have used any of our builds. Put on one zero, their energies agreed within 0.13 meV per atom in nine of ten, but about one magnetic run in fifty ended in another state."}, "notes": ["A learned potential took the relaxation's first steps, and DFT finished it. No distortion of lower symmetry was looked for, except any that an order of spins or orbitals brings, so the crystal may be unstable against one.", "The hull is built from a list of measured and predicted phases of these elements, in the same method. Most of those were relaxed by a learned potential and then loosely by DFT, which in a few left the potential's cell as it was.", "In our tests the cohesive energies of 22 transition metals missed by 0.4 eV per atom on average, and a compound carries its elements' errors in proportion.", "The states at the Fermi level are averaged over about 0.1 eV.", "A label such as Rh1 counts that element's sites, in the structure's order.", "The formation energy is relative to ferromagnetic fcc Ni, fcc Rh and α-Ga.", "Our list of phases has no other structure of this formula, so none was compared.", "r²SCAN can give a metal moments that are too large, or that the real one lacks, and can choose the wrong order."], "caution": "Some of these results are doubtful; see the notes after them.", "structure": {"cell": {"a": 8.392, "b": 3.786, "c": 7.567, "beta": 116.84}, "sites": [["Ni", "2a", 0, 0, 0], ["Rh", "4i", 0.2512, 0, 0.3741], ["Rh", "4i", 0.2484, 0, 0.8751], ["Rh", "4i", 0.4991, 0, 0.7567], ["Ga", "2c", 0, 0, 0.5]], "relaxed_in": "r²SCAN", "before_relaxation": {"source": "a calculated one from the Alexandria database", "space_group": "C2/m", "cell": {"a": 8.496, "b": 3.828, "c": 7.651, "beta": 116.81}, "sites": [["Ni", "2a", 0, 0, 0], ["Rh", "4i", 0.2499, 0, 0.3734], ["Rh", "4i", 0.2499, 0, 0.8757], ["Rh", "4i", 0.4998, 0, 0.7551], ["Ga", "2c", 0, 0, 0.5]]}}, "values": {"formation_energy_eV_per_atom": -0.161, "energy_above_hull_meV_per_atom": 44, "cohesive_energy_eV_per_atom": 5.18, "band_gap_eV": 0.0, "states_at_fermi_level_per_eV_per_atom": 0.9, "unenhanced_sommerfeld_coefficient_mJ_per_K2_per_mol_of_atoms": 2.13, "density_g_per_cm3": 11.55, "volume_Å3_per_atom": 13.41, "magnetic_order": "ferromagnetic", "kind_of_order_is_decided_in_this_method": false, "net_moment_μB_per_formula_unit": 1.66, "dimensions_of_bonding": 3, "is_polar": false, "nearest_neighbours_Å": {"Rh–Rh": 2.63, "Ni–Rh": 2.64, "Rh–Ga": 2.66}, "neighbours": {"Ni": "12 Rh at 2.64 to 2.67 Å [cuboctahedron]", "Rh1": "3 Ga (2 at 2.66 and 1 at 2.68 Å), 1 Ni at 2.66 Å and 8 Rh at 2.66 to 2.70 Å [cuboctahedron]", "Rh2": "8 Rh (2 at 2.63, 2 at 2.66 and 4 at 2.67 Å), 3 Ni (1 at 2.65 and 2 at 2.67 Å) and 1 Ga at 2.66 Å [cuboctahedron]", "Rh3": "8 Rh at 2.63 to 2.70 Å, 2 Ni at 2.64 Å and 2 Ga at 2.71 Å [cuboctahedron]", "Ga": "12 Rh (6 at 2.66, 2 at 2.68 and 4 at 2.71 Å) [cuboctahedron]"}, "shortest_distances_of_other_pairs_Å": {"Ni–Ga": 3.78, "Ni–Ni": 3.79, "Ga–Ga": 3.79}, "lowest_mixture_of_other_formulas": [{"formula": "Rh2NiGa", "space_group": "Fm-3m", "share_of_atoms": 0.5, "formation_energy_eV_per_atom": -0.409, "structure_is_from": "the Materials Project"}, {"formula": "Rh", "share_of_atoms": 0.5}], "energy_above_that_mixture_meV_per_atom": 44}, "notes_on_the_results": {"notes": ["The magnetic order is undecided, since the lowest states are too close to rank with confidence."]}, "run_times": {"relaxation_and_ground_state": ["The learned potential PET-OMat, first guess at the structure, which DFT may not use (8 atoms): 8 s on 4 vCPUs (Intel Xeon).", "r²SCAN single point, 2 runs (8 atoms): 11 s (450 k-points, light settings) and 12 s (100 k-points, spin-polarised) on 4 vCPUs (AMD EPYC).", "r²SCAN single point, 17 runs (spin-polarised): from 9 s (8 atoms, 450 k-points, light settings) to 2.2 min (32 atoms, 168 k-points, light settings) on 16 vCPUs, summing to 9.0 min.", "r²SCAN relaxation, 4 runs (spin-polarised): from 17 s (8 atoms, 400 k-points, 5 steps) to 42 s (8 atoms, 960 k-points, 4 steps) on 16 vCPUs, summing to 2.1 min.", "r²SCAN single point with band energies (8 atoms, 960 k-points, bands at 588 k-points, spin-polarised): 36 s on 16 vCPUs (AMD EPYC).", "Together these used 3.2 vCPU-hours."]}}